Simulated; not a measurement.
{"formula": "K2Hg(CN)4", "space_group": "Fd-3m", "property": "the elastic constants, and the bulk, shear and Young's moduli", "method": {"name": "small strains, starting from the crystal as relaxed in PBE", "program": "our DFT code", "run_in": "PBE", "as_run": ["Our DFT code strained the relaxed crystal, in PBE."], "in_general": "The cell is strained slightly along each independent direction, its atoms are relaxed, and the elastic constants are read from the stresses, in the ground state's own method and magnetic order. The moduli are Hill's means for a dense polycrystal at 0 K. They say how a perfect crystal gives at first, and nothing of when it yields or breaks. Our DFT code, VASP or ABINIT gives the forces and stresses, and our own scripts fit the constants to them. Outside our DFT code they also relax the atoms, and they correct VASP's stress for its cutoff."}, "notes": ["Our DFT code strained the relaxed crystal, in PBE."], "structure": {"origin_choice": 2, "cell": {"a": 13.01}, "sites": [["K", "16c", 0, 0, 0], ["Hg", "8b", 0.375, 0.375, 0.375], ["C", "32e", 0.2774, 0.2774, 0.2774], ["N", "32e", 0.2255, 0.2255, 0.2255]], "relaxed_in": "PBE", "starting_structure": "a calculated one from the Materials Project"}, "values": {"bulk_modulus_in_GPa": 15, "shear_modulus_in_GPa": 3, "Young's_modulus_in_GPa": 9}, "notes_on_the_results": {"notes": ["Elastic constants in GPa (atoms relaxed under strains of about 1%): C₁₁ = 20.6, C₁₂ = 12.1, C₄₄ = 2.9.", "A polycrystal, by Hill's mean: bulk modulus 14.9 GPa, shear modulus 3.4 GPa, Young's modulus 9.4 GPa, Poisson's ratio 0.40."]}, "run_times": {"this_calculation": ["Our DFT code, PBE relaxation in a fixed cell for the elastic constants, 2 runs (22 atoms, 4×4×4 k-mesh, 5 steps): 11 to 14 s each on 16 vCPUs (AMD EPYC).", "Our DFT code, PBE relaxation in a fixed cell for the elastic constants (22 atoms, 4×4×4 k-mesh, 2 steps): 10 s on 4 vCPUs (AMD EPYC).", "Together these used 7.3 vCPU-minutes."]}}